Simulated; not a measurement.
{"formula": "RhSeF", "space_group": "C2/m", "property": "relaxed structure and formation energy", "method": {"name": "r²SCAN+rVV10", "program": "dft", "known_error": "On layered crystals in our tests, it missed measured formation enthalpies by 0.08 eV per atom and volumes by 1.9% on average; but in 131 F-rich crystals, r²SCAN+rVV10, mostly without a U, made every volume smaller than the measured one, by 6% on average. Its competing phases and elements may have used any of our builds. Put on one zero, their energies agreed within 0.13 meV per atom in nine of ten, but about one magnetic run in fifty ended in another state."}, "notes": ["The hull is built from a list of measured and predicted phases of these elements, in the same method. Most of those were relaxed by a learned potential and then loosely by DFT, which in a few left the potential's cell as it was.", "In our tests the cohesive energies of 22 transition metals missed by 0.4 eV per atom on average, and a compound carries its elements' errors in proportion.", "The formation energy is relative to fcc Rh, trigonal Se and F₂ molecules."], "caution": "Some of these results are doubtful; see the notes after them.", "values": {"formation_energy_eV_per_atom": -1.111, "energy_above_hull_meV_per_atom": 27, "cohesive_energy_eV_per_atom": 4.25, "band_gap_eV": 0.95, "gap_is_direct": false, "least_direct_gap_eV": 1.0, "density_g_per_cm3": 6.66, "volume_Å3_per_atom": 16.69, "magnetic_order": "none", "dimensions_of_bonding": 2, "is_polar": false, "nearest_neighbours_Å": {"Rh–F": 2.17, "Rh–Se": 2.36}, "neighbours": {"Rh": "3 F (1 at 2.17 and 2 at 2.24 Å) and 3 Se (2 at 2.36 and 1 at 2.39 Å) [RhF₃Se₃ octahedron, uneven bonds, angles 79 to 100°]", "Se": "3 Rh (2 at 2.36 and 1 at 2.39 Å)", "F": "3 Rh (1 at 2.17 and 2 at 2.24 Å)"}, "shortest_distances_of_other_pairs_Å": {"Rh–Rh": 3.4}, "lowest_mixture_of_other_formulas": [{"formula": "Rh2Se3", "space_group": "Pbcn", "share_of_atoms": 0.556, "formation_energy_eV_per_atom": -0.523, "structure_is_from": "the Materials Project"}, {"formula": "RhF3", "space_group": "R-3c", "share_of_atoms": 0.444, "formation_energy_eV_per_atom": -1.832, "structure_is_from": "the Materials Project"}], "energy_above_that_mixture_meV_per_atom": -6}, "structure": {"cell": {"a": 11.767, "b": 3.403, "c": 6.071, "beta": 124.5}, "sites": [["Rh", "4i", 0.2513, 0, 0.2438], ["Se", "4i", 0.1229, 0, 0.4379], ["F", "4i", 0.3564, 0, 0.0433]], "relaxed_in": "r²SCAN+rVV10", "before_relaxation": {"source": "a calculated one, made by putting other elements into a structure from the Materials Project or the Crystallography Open Database and relaxing it with the learned potential PET-OMat", "space_group": "C2/m", "cell": {"a": 12.379, "b": 3.403, "c": 6.179, "beta": 118.39}, "sites": [["Rh", "4i", 0.2503, 0, 0.2435], ["Se", "4i", 0.137, 0, 0.4694], ["F", "4i", 0.349, 0, 0.0286]]}}, "notes_on_the_results": {"notes": ["DFT reaches this structure both by itself and after a learned potential has taken the relaxation's first steps. No distortion of lower symmetry was looked for, except any that an order of spins or orbitals brings, so the crystal may be unstable against one.", "Through its 3 Se and 3 F, Rh shares edges with 6 Rh.", "The strongest bonds, judged by their lengths, form layers, and the shortest contact between those is Se–F at 3.16 Å.", "The crystal lies 27 meV per atom above another structure of this formula, one from OQMD in space group P3m1. That structure has a formation energy of −1.138 eV per atom and 16.1 Å³ per atom, and is listed with 3 atoms in its primitive cell. On its own mesh of k-points, that structure's gap is 1.0 eV in r²SCAN+rVV10.", "No moments survive from a start with parallel spins.", "The band gap is indirect, from a point near k = (0.92, 0, −0.54) to a point near k = (0.58, 0, −0.38). At their nearest, the two edges' k-points lie 0.20 Å⁻¹ apart. The least direct gap lies at a point near k = (0.66, 0, −0.39). Here k is in the reciprocal axes of the conventional cell.", "In our tests on compounds of Rh, Ir, Pd, Pt or Au with oxygen or a halogen, so narrow a gap in r²SCAN+rVV10 was typically 45 to 65% narrower than HSE06's, which may itself be too wide."]}, "run_times": {"relaxation_and_ground_state": ["r²SCAN+rVV10 single point, 2 runs (6 atoms, 96 k-points, spin-polarised): 11 to 12 s each on 4 vCPUs (AMD EPYC).", "r²SCAN+rVV10 relaxation, 4 runs (6 atoms): from 8 s (96 k-points, 2 steps) to 20 s (96 k-points, 9 steps) on 4 vCPUs (AMD EPYC), summing to 50 s.", "r²SCAN+rVV10 relaxation (6 atoms, 384 k-points, 2 steps): 8 s on 16 vCPUs (AMD EPYC).", "r²SCAN+rVV10 single point with band energies (6 atoms, 225 k-points, bands at 387 k-points): 9 s on 16 vCPUs (AMD EPYC).", "r²SCAN+rVV10 single point with band energies, 2 runs (6 atoms, 225 k-points): 8 s (bands at 39 k-points) and 8 s (bands at 35 k-points) on 4 vCPUs (AMD EPYC).", "Together these used 10 vCPU-minutes."]}}